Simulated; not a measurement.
{"formula": "CoMnSeO6", "space_group": "C2/c", "property": "magnetic ground state among collinear orders", "method": {"name": "r²SCAN+U (U = 2.3 eV on Co and 1.7 eV on Mn)", "program": "dft", "known_error": "On oxides and halides with a U in our tests, it told rightly whether a magnet has a net moment or is an antiferromagnet in 158 of 184, missed measured ordered moments by 0.3 μB on average, and gave an order to 10 of 11 that really have none. Its competing phases and elements may have used any of our builds. Put on one zero, their energies agreed within 0.13 meV per atom in nine of ten, but about one magnetic run in fifty ended in another state."}, "notes": ["The moments are spins alone, and a site's is that within a sphere whose radius is about 0.4 of its atom's shortest bond.", "In our tests on oxides, the gap in r²SCAN with a U missed measured ones by 0.5 eV on average, and was about as often too wide as too narrow.", "With a U, an order of the d orbitals can distort a crystal far more than it really does."], "caution": "Some of these results are doubtful; see the notes after them.", "values": {"magnetic_order": "ferromagnetic", "kind_of_order_is_decided_in_this_method": false, "net_moment_μB_per_formula_unit": 4.0, "magnetisation_T": 0.54, "site_moments_μB": {"Co": 0.03, "Mn": 3.49}, "list_of_orders_from_another_structure_or_filling": [{"order": "spins opposed in all of the Mn–Mn pairs at 4.73 Å", "energy_meV_per_magnetic_atom": -702}, {"order": "spins opposed in half of the Co–Mn pairs at 3.43 Å, half at 3.47 Å and none of the Mn–Mn pairs at 4.73 Å (1.6 μB on only half of the Co)", "energy_meV_per_magnetic_atom": -282}, {"order": "parallel spins (1.6 μB on Co)", "energy_meV_per_magnetic_atom": 0}, {"order": "spins opposed in all of the Co–Mn pairs at 3.43 Å, none at 3.47 Å and all of the Mn–Mn pairs at 4.73 Å (2.9 μB on Co)", "energy_meV_per_magnetic_atom": 548}, {"order": "Co opposed to Mn (spins opposed in all of the Co–Mn pairs at 3.43 Å, all at 3.47 Å and none of the Mn–Mn pairs at 4.73 Å) (2.9 μB on Co)", "energy_meV_per_magnetic_atom": 608}]}, "structure": {"cell": {"a": 4.844, "b": 8.116, "c": 8.757, "beta": 94.13}, "sites": [["Co", "4e", 0, 0.3319, 0.25], ["Mn", "4a", 0, 0, 0], ["Se", "4e", 0, 0.6627, 0.25], ["O", "8f", 0.1305, 0.4946, 0.6365], ["O", "8f", 0.158, 0.1806, 0.635], ["O", "8f", 0.1752, 0.1741, 0.1314]], "relaxed_in": "r²SCAN+U (U = 2.3 eV on Co and 1.7 eV on Mn)", "starting_structure": "a calculated one from the Alexandria database"}, "ground_state": {"method": "r²SCAN+U", "program": "dft", "energy_above_hull_meV_per_atom": 119}, "notes_on_the_results": {"notes": ["Opposed spins lay about as low or lower in the rougher runs, and that order may not have been relaxed in the structure by which parallel spins then gained, so the kind of order isn't decided.", "By their coarse meshes of k-points, the list's energies can be several meV off.", "The runs in the list of orders had another structure, spin state or filling of the orbitals than the ground state, so their energies don't measure the coupling of its spins.", "The crystal's relaxation began in space group P-31c with 18 atoms in the primitive cell, and didn't keep that symmetry.", "This is the lowest state found from 24 collinear starts. The list's distances and energies, per Mn, are from rougher runs with fewer k-points, on one structure from earlier in the search, far from the final one. With the two compared states relaxed and with the full k-points, the best other state lies 15.1 meV per Mn higher. The gap depends on the magnetic order: on the k-points of the final runs in r²SCAN+U, an order with opposed spins at +15.1 meV per Mn has a gap about 0.5 eV wider than the given order's. The list leaves out further states, from +520 up. In the list, the states at 0 and +608 are metals.", "The starting structure's symmetry leaves electrons in a partly filled degenerate level, so strains that split it were tried too, and led to this state.", "Parallel spins gain 131 meV per Mn on leaving the crystal's symmetry, under which the electrons share a degenerate level's orbitals equally. That comes from filling some of those orbitals rather than others, together with the distortion, and mostly from the filling if the atoms hardly move.", "The electrons with a U may settle in several states, and this is the lowest that a search found in this cell. The orbitals with a U have less symmetry than the starting structure, and the atoms were free to follow. A run that starts from free atoms' orbitals, with high parallel spins, ends instead in a metal. That lies 125 meV per atom above the lowest state that a search of the orbitals finds, with both on a starting guess that a learned potential had relaxed and DFT hadn't."]}}